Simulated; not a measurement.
{"formula": "Mg2IrAl3", "space_group": "R-3m", "property": "orbital make-up of the electronic states", "method": {"name": "r²SCAN, with Löwdin's projections of the states", "program": "our DFT code", "known_error": "In our tests on 61 crystals, our DFT code and VASP agreed within 0.05 eV on a centre and 1 point on a share nine times in ten, but another choice of orbitals often changes a share by 10 to 60% of itself, and typically moves a centre by 0.1 eV, or by 0.3 for an early metal's d and 0.7 for a metal's p."}, "notes": ["Our DFT code projects the states on free atoms' orbitals, made orthogonal by Löwdin's method, and our own script averages over energy, so counts and shares are approximate.", "A shell's centre is the mean energy of the middle 80% of its filled states, over all its element's atoms, and its marks are the means around their 10% and 90% points. Its count includes its share of the bonds, so a formally empty shell has one too.", "Energies are from the Fermi level, and states are counted down to −12 eV, or −17 for Al 3p. A shell may have gaps between its marks, so its centre is a mean and needn't be a level. Weight in a distant band can pull a mark far out, and the centre too.", "Densities of states are of both spins, and are converged to about 5%, except beside narrow peaks and in dips. Those at the Fermi level are averaged over about 0.1 eV, so beside a steep edge they take in its tail.", "The rest of the states lies in shells that aren't named, such as most elements' outer s, or in no orbital, as between the atoms. Most metals' empty p shells aren't projected on, so their neighbours' counts and shares take in part of that weight.", "These states are calculated without spin–orbit coupling, which would split Ir 5d."], "values": {"filled_shells": {"Ir 5d": {"electrons_per_atom": 8.4, "centre_eV": -3.36, "lower_mark_eV": -5.2, "upper_mark_eV": -1.3}, "Al 3p": {"electrons_per_atom": 2.7, "centre_eV": -4.09, "lower_mark_eV": -7.9, "upper_mark_eV": -0.9}}, "states_at_the_fermi_level_per_eV_per_atom": 0.31, "mean_states_per_eV_per_atom_in_ranges_from_the_fermi_level": {"−1.5 to 0 eV": 0.31, "−0.3 to 0 eV": 0.32, "0 to 0.3 eV": 0.35, "0 to 1.5 eV": 0.36}, "shares_at_the_fermi_level_percent": {"Al 3p": 50, "Ir 5d": 25, "the rest": 25}, "states_at_the_fermi_level_per_eV_per_atom_of_its_element": {"Ir 5d": 0.47, "Al 3p": 0.31}}, "structure": {"cell": {"a": 5.257, "c": 12.479}, "sites": [["Mg", "6c", 0, 0, 0.3712], ["Ir", "3a", 0, 0, 0], ["Al", "9d", 0.5, 0, 0.5]], "relaxed_in": "r²SCAN", "starting_structure": "a calculated one from the Alexandria database"}, "ground_state": {"method": "r²SCAN", "program": "our DFT code", "energy_above_hull_meV_per_atom": 54, "magnetic_order": "none"}, "notes_on_the_results": {"notes": ["Within 1.5 eV of the Fermi level the density of states, per eV and atom and averaged over about 0.1 eV, is highest (0.43) at +0.35 eV. Within 1.5 eV of the Fermi level it is lowest (0.27) at −1.35 eV.", "The remaining notes are on the crystal's structure and ground state.", "Another structure of this formula, one from Alexandria in space group P6_3/mmc, lies 42 meV per atom below the crystal."]}, "run_times": {"this_property": ["Our DFT code, r²SCAN single point with density of states (6 atoms, 8×8×8 k-mesh, 15×15×15 k-mesh for the density of states): 4 s on 16 vCPUs (AMD EPYC)."]}}